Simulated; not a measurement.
{"formula": "MgFe2Al9", "space_group": "P6/mmm", "property": "magnetic ordering temperature, exchange couplings and magnons", "method": {"name": "r²SCAN linear response, with a classical Monte Carlo", "program": "The DFT code and UppASD 6.0.2"}, "notes": ["The spins are turned slightly, with all the electrons free to relax, and the energy is mapped on E = −Σ J e·e over pairs of unit vectors, so a positive J favours parallel spins.", "The model leaves out anisotropy, which can hold a collinear order against a small gain.", "The Curie–Weiss temperature is much rougher than an ordering temperature, and can have the wrong sign where couplings compete.", "A coupling's neighbours are the number of such pairs that an atom of its first site has, on average.", "The remaining notes are on the crystal's structure and ground state.", "r²SCAN puts the magnetic metals Cr, Fe and Co too low in energy beside many of their compounds, so one that has been made can seem unstable, most of all where that element is among its competing phases.", "r²SCAN can give a metal moments that are too large, or that the real one lacks, and can choose the wrong order."], "caution": "Some of these results are doubtful; see the notes after them.", "structure": {"cell": {"a": 8.236, "c": 3.268}, "sites": [["Mg", "1a", 0, 0, 0], ["Fe", "2c", "1/3", "2/3", 0], ["Al", "3f", 0.5, 0, 0], ["Al", "6m", 0.1987, 0.3974, 0.5]], "relaxed_in": "r²SCAN", "starting_structure": "a guess, made by putting other elements into another crystal's structure, and relaxing or resizing it with learned potentials"}, "values": {"neel_temperature_K": null, "mean_field_temperature_K": null, "curie_weiss_temperature_K": 214, "model_keeps_the_order": false, "magnon_bandwidth_meV": null, "mean_spins_with_what_they_induce_μB": {"Fe": 0.79}, "chief_couplings": [{"pair": "Fe–Fe", "distance_Å": 3.27, "neighbours": 2, "spins": "parallel", "J_meV": 30.3}, {"pair": "Fe–Fe", "distance_Å": 4.76, "neighbours": 3, "spins": "67% opposed", "J_meV": 3.9}, {"pair": "Fe–Fe", "distance_Å": 5.77, "neighbours": 4, "spins": "opposed", "J_meV": -1.6}, {"pair": "Fe–Fe", "distance_Å": 5.77, "neighbours": 2, "spins": "parallel", "J_meV": -0.4}, {"pair": "Fe–Fe", "distance_Å": 8.08, "neighbours": 6, "spins": "67% opposed", "J_meV": -1.6}, {"pair": "Fe–Fe", "distance_Å": 8.24, "neighbours": 2, "spins": "parallel", "J_meV": 0.9}, {"pair": "Fe–Fe", "distance_Å": 8.24, "neighbours": 4, "spins": "opposed", "J_meV": 0.2}, {"pair": "Fe–Fe", "distance_Å": 8.86, "neighbours": 12, "spins": "67% opposed", "J_meV": -1.0}]}, "ground_state": {"method": "r²SCAN", "program": "dft", "energy_above_hull_meV_per_atom": 60, "magnetic_order": "antiferromagnetic"}, "notes_on_the_results": {"notes": ["In this calculation it is a metal.", "All of one atom's couplings add up to: Fe +73.3 meV. In such a sum each counts as positive where it favours this order. The model fades them out between 12 and 24 Å, and each sum is of the faded ones, though the chief couplings are given whole. Pairs that the crystal's symmetry relates have different couplings in this order, which no Heisenberg model on a rigid lattice would give. The couplings are therefore averaged for all but the magnons, and then add up to: Fe +67.4 meV. In the model, parallel spins lie 6.0 meV per spin above this order, with the structure held.", "Cooled in UppASD, the model ends in a spiral or canted state, 1.0 meV per spin below this order. That gain is 3.0% of the cooled state's energy. In that state the Fe–Fe pairs at 4.76 Å that are opposed in this order have a mean cosine of +0.22, and the Fe–Fe pairs at 8.86 Å that are parallel in this order have a mean cosine of −0.90.", "In a classical Monte Carlo (UppASD) the cooled state orders at 94 K, against 269 K in mean field. Since that state isn't the collinear order that was calculated, neither of its temperatures is given as a value. Couplings from small turns may not hold so far from the calculated order, so they suggest only that turning some spins would lower it. Moments this small change their size as they turn, which the model leaves out, so the temperatures may be wrong by a factor of two or more.", "The response is on a k-mesh of 270 points, with a smearing of 0.1 eV.", "A metal's distant couplings converge slowly. In our test on 142 metals of up to 16 atoms, by the force theorem, a k-mesh 1.5 times as fine, with the couplings faded out by 36 Å, changed the mean-field temperature by a median 1%. It changed those stiffnesses and magnon speeds that we would give as values by a median 3%, and one in ten by over 14%, and it reversed the order's stability against small turns in 9 of the metals."]}, "run_times": {"this_property": ["r²SCAN single point (24 atoms, 42 k-points, spin-polarised, light settings): 24 s on 4 vCPUs (Intel Xeon).", "r²SCAN single point with exchange couplings (24 atoms, 270 k-points, spin-polarised): 14 min on 16 vCPUs (Intel Xeon).", "UppASD, classical Heisenberg Monte Carlo temperature scan with the model's ground state and spin waves (4 spins and 1,220 couplings per cell, supercells of some thousands of spins): 6.8 min on 2 vCPUs (AMD EPYC).", "Together these used 4.1 vCPU-hours."]}}